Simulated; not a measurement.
{"formula": "PbNiIn2O6", "space_group": "R3", "property": "Bader charges", "method": {"name": "r²SCAN+U (U = 2.4 eV on Ni), with Bader's analysis of the density", "program": "our DFT code", "known_error": "In our tests on over 100 crystals, our DFT code's and VASP's mean charges of an element differed by 0.01 e in the median, and by about 0.3 e at most, in perchlorates, where our DFT code's match a calculation with all the electrons."}, "notes": ["A Bader charge is not an oxidation state: in a salt it's usually smaller, and in an alloy it also counts how the atoms share the space.", "Our own script averages the atoms' charges, and gives any maximum of the density on a bond between two like atoms of a non-metal or metalloid to those atoms.", "The values leave out spin–orbit coupling.", "The remaining notes are on the crystal's structure and ground state.", "In our tests on oxides of divalent Mn or Ni, the gap in r²SCAN with a U was mostly too narrow, by up to 1.8 eV.", "r²SCAN+U can choose the wrong magnetic order, or give one to a crystal that really has none."], "structure": {"cell": {"a": 5.456, "c": 14.444}, "sites": [["Pb", "3a", 0, 0, 0], ["Ni", "3a", 0, 0, 0.495], ["In", "3a", 0, 0, 0.2824], ["In", "3a", 0, 0, 0.7879], ["O", "9b", 0.0374, 0.6796, 0.5594], ["O", "9b", 0.0433, 0.3757, 0.0618]], "relaxed_in": "r²SCAN+U (U = 2.4 eV on Ni)", "starting_structure": "a calculated one from the Alexandria database"}, "values": {"mean_charges_e": {"Pb": 2.07, "Ni": 1.36, "In": 1.96, "O": -1.22}, "mean_basin_volumes_Å3": {"Pb": 14.1, "Ni": 9.4, "In": 12.0, "O": 12.8}}, "ground_state": {"method": "r²SCAN+U", "program": "our DFT code", "energy_above_hull_meV_per_atom": 41, "magnetic_order": "antiferromagnetic"}, "run_times": {"this_property": ["Our DFT code, r²SCAN+U single point with Bader charges (20 atoms, 196 k-points, spin-polarised): 87 s on 16 vCPUs (Intel Xeon)."]}}